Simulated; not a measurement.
{"formula": "Sr2Ni3P3", "space_group": "Immm", "property": "relaxed structure and formation energy", "method": {"name": "r²SCAN", "program": "dft", "known_error": "On compounds other than oxides and halides in our tests, it missed measured formation enthalpies by 0.06 eV per atom and volumes by 1.6% on average. Its competing phases and elements may have used any of our builds. Put on one zero, their energies agreed within 0.13 meV per atom in nine of ten, but about one magnetic run in fifty ended in another state."}, "notes": ["A learned potential took the relaxation's first steps, and DFT finished it. No distortion of lower symmetry was looked for, except any that an order of spins or orbitals brings, so the crystal may be unstable against one.", "The hull is built from a list of measured and predicted phases of these elements, in the same method. Most of those were relaxed by a learned potential and then loosely by DFT, which in a few left the potential's cell as it was.", "In our tests the cohesive energies of 22 transition metals missed by 0.4 eV per atom on average, and a compound carries its elements' errors in proportion.", "The states at the Fermi level are averaged over about 0.1 eV.", "A label such as Sr1 counts that element's sites, in the structure's order.", "The formation energy is relative to fcc Sr (ferromagnetic in r²SCAN, unlike the real metal; the moments lower that metal by about 8 meV per Sr atom), ferromagnetic fcc Ni and black P (measured enthalpies usually start from red P or else from white P, which lies higher).", "Our list of phases has no other structure of this formula, so none was compared."], "structure": {"cell": {"a": 3.957, "b": 4.103, "c": 33.357}, "sites": [["Sr", "4i", 0, 0, 0.1763], ["Sr", "4j", 0.5, 0, 0.0714], ["Ni", "2a", 0, 0, 0], ["Ni", "2c", 0.5, 0.5, 0], ["Ni", "4j", 0.5, 0, 0.2505], ["Ni", "4j", 0.5, 0, 0.392], ["P", "4i", 0, 0, 0.2825], ["P", "4i", 0, 0, 0.3617], ["P", "4j", 0.5, 0, 0.4612]], "relaxed_in": "r²SCAN", "before_relaxation": {"source": "a guess, made by putting other elements into another crystal's structure, and relaxing or resizing it with learned potentials", "space_group": "Immm", "cell": {"a": 3.951, "b": 4.111, "c": 33.295}, "sites": [["Sr", "4i", 0, 0, 0.1768], ["Sr", "4j", 0.5, 0, 0.0723], ["Ni", "2a", 0, 0, 0], ["Ni", "2c", 0.5, 0.5, 0], ["Ni", "4j", 0.5, 0, 0.2506], ["Ni", "4j", 0.5, 0, 0.3916], ["P", "4i", 0, 0, 0.2833], ["P", "4i", 0, 0, 0.3602], ["P", "4j", 0.5, 0, 0.4607]]}}, "values": {"formation_energy_eV_per_atom": -0.838, "energy_above_hull_meV_per_atom": 93, "cohesive_energy_eV_per_atom": 4.3, "band_gap_eV": 0.0, "states_at_fermi_level_per_eV_per_atom": 0.45, "unenhanced_sommerfeld_coefficient_mJ_per_K2_per_mol_of_atoms": 1.05, "density_g_per_cm3": 5.45, "volume_Å3_per_atom": 16.92, "magnetic_order": "none", "dimensions_of_bonding": 3, "is_polar": false, "nearest_neighbours_Å": {"Ni–P": 2.22, "Sr–P": 3.03, "Sr–Ni": 3.07}, "neighbours": {"Sr1": "6 Ni (2 at 3.07, 2 at 3.17 and 2 at 3.19 Å) and 8 P (4 at 3.12 and 4 at 3.16 Å) [1 more P at 3.54 Å]", "Sr2": "6 P (2 at 3.03 and 4 at 3.05 Å) and 8 Ni (6 at 3.10 and 2 at 3.14 Å) [SrP₆ trigonal prism]", "Ni1": "4 P at 2.43 Å, 4 Ni at 2.85 Å and 4 Sr at 3.10 Å", "Ni2": "4 P at 2.36 Å and 4 Ni at 2.85 Å", "Ni3": "4 P (2 at 2.25 and 2 at 2.33 Å), 4 Ni at 2.85 Å and 4 Sr (2 at 3.17 and 2 at 3.19 Å) [NiP₄ tetrahedron, angles 103 to 124°]", "Ni4": "3 P (2 at 2.22 and 1 at 2.31 Å) and 6 Sr (2 at 3.07 and 4 at 3.10 Å) [NiP₃ trigonal plane]", "P1": "4 Ni (2 at 2.25 and 2 at 2.33 Å), 1 P at 2.64 Å and 4 Sr at 3.16 Å", "P2": "2 Ni at 2.22 Å (126° apart), 1 P at 2.64 Å and 6 Sr (2 at 3.03 and 4 at 3.12 Å)", "P3": "5 Ni (1 at 2.31, 2 at 2.36 and 2 at 2.43 Å), 1 P at 2.59 Å and 4 Sr at 3.05 Å"}, "shortest_distances_of_other_pairs_Å": {"Sr–Sr": 3.96}, "lowest_mixture_of_other_formulas": [{"formula": "SrNi5P3", "space_group": "Cmcm", "share_of_atoms": 0.562, "formation_energy_eV_per_atom": -0.764, "structure_is_from": "the Materials Project"}, {"formula": "SrP", "space_group": "P-62m", "share_of_atoms": 0.25, "formation_energy_eV_per_atom": -1.251, "structure_is_from": "the Materials Project"}, {"formula": "SrNiP", "space_group": "Cmce", "share_of_atoms": 0.188, "formation_energy_eV_per_atom": -1.005, "structure_is_by_analogy": true}], "energy_above_that_mixture_meV_per_atom": 93}, "notes_on_the_results": {"notes": ["Through its 8 P, Sr1 shares faces with 4 Sr, edges with 6 Sr and 6 Ni, and corners with 4 Sr and 12 Ni. Through its 6 P, Sr2 shares faces with 2 Sr, edges with 4 Sr and 8 Ni, and corners with 8 Sr (Sr–P–Sr 138°) and 8 Ni. Through their 4 P, Ni1 and Ni2 each share edges with 4 Sr and 6 Ni, and corners with 8 Sr and 4 Ni (Ni–P–Ni 122 to 123°). Through its 4 P, Ni3 shares edges with 4 Sr and 4 Ni, and corners with 8 Sr and 4 Ni (Ni–P–Ni 123 to 124°). Through its 3 P, Ni4 shares edges with 6 Sr, and corners with 4 Sr and 6 Ni (Ni–P–Ni 122 to 126°).", "The relaxed crystal is itself among the listed phases, one built by analogy with a form of Sr₂Pd₃P₃.", "No lower state came from starting with parallel or opposed spins. The first, coarse run had moments, which died in the relaxation."]}, "run_times": {"relaxation_and_ground_state": ["The learned potential PET-OMat, first guess at the structure, which DFT may not use (16 atoms): 9 s on 4 vCPUs (AMD EPYC).", "r²SCAN single point, 2 runs (16 atoms): 14 s (144 k-points, light settings) and 22 s (49 k-points, spin-polarised) on 4 vCPUs (AMD EPYC).", "r²SCAN single point, 10 runs: from 11 s (16 atoms, 144 k-points, spin-polarised, light settings) to 68 s (32 atoms, 72 k-points, spin-polarised, light settings) on 16 vCPUs (AMD EPYC), summing to 3.3 min.", "r²SCAN relaxation, 2 runs (16 atoms, 160 k-points, spin-polarised, 6 steps): 29 to 46 s each on 16 vCPUs (AMD EPYC).", "r²SCAN single point with band energies (16 atoms, 160 k-points, bands at 182 k-points): 32 s on 16 vCPUs (AMD EPYC).", "Together these used 85 vCPU-minutes."]}}